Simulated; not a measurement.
{"formula": "Ba2LaIrO6", "space_group": "R-3", "property": "band gap", "method": {"name": "HSE06, without phonons or spin–orbit coupling", "program": "dft", "known_error": "In our one test on a magnet of a 4d or 5d metal HSE06's gap was about 2 eV wider than the measured one, and in 44 magnetic insulators of 3d metals it missed by 0.7 eV on average."}, "notes": ["The least direct gap is taken within one spin.", "HSE06's band edges were sought on its k-mesh, at points where the ground state's bands lie at or near their edges, and where its own levels pointed to a narrower gap. So a place that symmetry doesn't fix is usually taken from those bands, and is only rough.", "HSE06 with spin–orbit coupling isn't set up here for magnets.", "Spin–orbit coupling, which is left out, may change this gap.", "Coordinates of k are in the reciprocal axes of the conventional cell.", "The remaining notes are on the crystal's structure and ground state.", "Without a U, r²SCAN can turn an insulating oxide or halide with moments into a metal.", "The magnetic orders were compared without spin–orbit coupling, which is strong on Ir, and can change which is lowest.", "r²SCAN can give a metal moments that are too large, or that the real one lacks, and can choose the wrong order."], "caution": "Some of these results are doubtful; see the notes after them.", "values": {"band_gap_eV": 1.03, "gap_type": "indirect", "valence_top_at": "near k = (0.29, 0.29, 0)", "conduction_bottom_at": "Γ", "least_direct_gap_eV": 1.35, "least_direct_gap_at": "near k = (0.18, 0.18, 0)", "band_gap_with_spin_orbit_eV": null}, "structure": {"cell": {"a": 6.095, "c": 14.675}, "sites": [["Ba", "6c", 0, 0, 0.2519], ["La", "3a", 0, 0, 0], ["Ir", "3b", 0, 0, 0.5], ["O", "18f", 0.0312, 0.4758, 0.2432]], "relaxed_in": "r²SCAN", "starting_structure": "a calculated one from the Materials Project"}, "ground_state": {"method": "r²SCAN", "program": "dft", "energy_above_hull_meV_per_atom": 0, "band_gap_eV": 0.0, "band_gap_with_spin_orbit_eV": 0.0, "magnetic_order": "ferromagnetic"}, "notes_on_the_results": {"notes": ["Both edges belong to the minority spin.", "HSE06 can hold up moments and open a false gap in a compound of a 4d or 5d metal that is really a metal, as many ruthenates and molybdates are.", "The structure was relaxed as a metal's, since r²SCAN leaves it no gap.", "The remaining notes are on the crystal's structure and ground state.", "The Ir ions lie on a symmetry axis and, by a rough count from the net moment, may have their d level partly filled. Uniform strains that split it led to no clearly lower state, but no run started from a Jahn–Teller distortion that alternates from ion to ion. So r²SCAN could have missed a gap that needs such a distortion, or an order of the orbitals or charges.", "Spin–orbit coupling takes the ground state's density of states at the Fermi level from 0.28 to 0.19 per eV per atom.", "By the formula's charges, its Ir has four 5d electrons, and in an octahedron spin–orbit coupling usually leaves such an ion with no moment (J = 0). So the real crystal may well have no moments on Ir, and no order of them. In our tests K₂OsBr₆ and Ba₂YIrO₆ kept their moments even with the coupling, though both are really non-magnetic (Warzanowski et al., doi:10.1103/PhysRevB.108.125120, 2023; and Hammerath et al., arXiv:1707.06027, 2017)."]}, "run_times": {"this_property": ["HSE06 single point with band energies (10 atoms, 98 k-points, bands at 6 k-points, spin-polarised): 45 s on 16 vCPUs (AMD EPYC)."]}}